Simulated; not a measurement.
{"formula": "Zr3Pd4P4", "space_group": "Pm", "property": "electric field gradients and quadrupole couplings", "method": {"name": "r²SCAN", "program": "dft", "known_error": "In our tests on 74 crystals, 83 quadrupole couplings of various elements lay typically 10% from the measured ones, and within 25% four times in five, though small ones can be far off."}, "notes": ["The gradients are for atoms at rest. Vzz is the tensor's principal value of largest size. A coupling is the size of eQVzz/h, for the isotope's tabulated quadrupole moment Q (Stone, IAEA, INDC(NDS)-0833, 2021). A site's number counts its element's sites in the structure's order."], "caution": "Some of these results are doubtful; see the notes after them.", "structure": {"cell": {"a": 6.529, "b": 3.813, "c": 7.462, "beta": 90.28}, "sites": [["Zr", "1a", 0, 0, 0], ["Zr", "1a", 0.4964, 0, 0.1473], ["Zr", "1b", 0.5645, 0.5, 0.5168], ["Pd", "1a", 0.3859, 0, 0.7678], ["Pd", "1a", 0.887, 0, 0.3948], ["Pd", "1b", 0.1787, 0.5, 0.2771], ["Pd", "1b", 0.6758, 0.5, 0.8894], ["P", "1a", 0.284, 0, 0.4551], ["P", "1a", 0.7925, 0, 0.7044], ["P", "1b", 0.2788, 0.5, 0.9574], ["P", "1b", 0.7868, 0.5, 0.2045]], "relaxed_in": "r²SCAN", "starting_structure": "a guess, made by putting other elements into a known structure and scaling its cell"}, "values": {"sites": {"Zr1": {"Vzz_1e21_V_per_m2": -2.79, "asymmetry": 0.07, "Vzz_axis": "at 14° to its shortest bond (to P)", "isotope": "91Zr", "quadrupole_coupling_size_MHz": 11.9, "highest_NQR_line_MHz": 3.55}, "Zr2": {"Vzz_1e21_V_per_m2": -2.87, "asymmetry": 0.18, "Vzz_axis": "at 25° to its shortest bond (to P)", "isotope": "91Zr", "quadrupole_coupling_size_MHz": 12.2, "highest_NQR_line_MHz": 3.64}, "Zr3": {"Vzz_1e21_V_per_m2": 4.98, "asymmetry": 0.76, "Vzz_axis": "at 55° to its shortest bond (to P)", "isotope": "91Zr", "quadrupole_coupling_size_MHz": 21.2, "highest_NQR_line_MHz": 5.83}, "Pd1": {"Vzz_1e21_V_per_m2": null}, "Pd2": {"Vzz_1e21_V_per_m2": null}, "Pd3": {"Vzz_1e21_V_per_m2": null}, "Pd4": {"Vzz_1e21_V_per_m2": null}, "P1": {"Vzz_1e21_V_per_m2": 1.34, "asymmetry": 0.17}, "P2": {"Vzz_1e21_V_per_m2": -6.48, "asymmetry": 0.73}, "P3": {"Vzz_1e21_V_per_m2": 5.55, "asymmetry": 0.24}, "P4": {"Vzz_1e21_V_per_m2": 2.83, "asymmetry": 0.2}}}, "ground_state": {"method": "r²SCAN", "program": "dft", "energy_above_hull_meV_per_atom": 12, "magnetic_order": "none"}, "notes_on_the_results": {"notes": ["In 10²¹ V/m², Vzz comes out as −4.71 (asymmetry 0.11) at Pd1, −4.33 (asymmetry 0.27) at Pd2, −2.4 (asymmetry 0.97) at Pd3 and +3.61 (asymmetry 0.08) at Pd4. That isn't given as a value, since it's what is left of large parts that cancel, on which our codes have disagreed.", "At P1, P2, P3 and P4, a coarser mesh of k-points may change the gradient by up to a quarter, or by 0.04 × 10²¹ V/m² where it is small.", "Where the asymmetry is near 1, Vzz's sign and axis say little."]}, "run_times": {"this_property": ["r²SCAN single point with electric field gradients, 2 runs (11 atoms): 19 s (480 k-points) and 37 s (1,008 k-points) on 16 vCPUs (AMD EPYC)."]}}